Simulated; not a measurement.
{"formula": "TiV2Se6", "space_group": "C2/m", "property": "magnetic ground state among collinear orders", "method": {"name": "r²SCAN+rVV10", "program": "dft", "known_error": "On metals of V to Ni other than oxides and halides in our tests, it told rightly whether a magnet has a net moment or is an antiferromagnet in 82 of 96, made strong magnets' net moments 14% too large on average, and gave moments to 13 of 22 that have no magnetic order. Its competing phases and elements may have used any of our builds. Put on one zero, their energies agreed within 0.13 meV per atom in nine of ten, but about one magnetic run in fifty ended in another state."}, "notes": ["The moments are spins alone, and a site's is that within a sphere whose radius is about 0.4 of its atom's shortest bond.", "A label such as Se1 counts that element's sites, in the structure's order.", "The polarisation is averaged over about 0.1 eV.", "Moments that are too large can reverse the polarisation's sign, as they do in iron.", "In our tests, without rVV10, r²SCAN made most magnetic metals' net moments too large, a few by over half. A weak moment can be several times too large, and even a large one may not be real.", "Without a U, r²SCAN+rVV10 can turn an insulating sulfide or selenide with moments into a metal, as r²SCAN did GaV₄S₈ in our tests, though most such metals had no gap in HSE06 either."], "caution": "Some of these results are doubtful; see the notes after them.", "values": {"magnetic_order": "ferromagnetic", "kind_of_order_is_decided_in_this_method": false, "net_moment_μB_per_formula_unit": 2.26, "magnetisation_T": 0.14, "site_moments_μB": {"Ti": 0.08, "V": 1.24, "Se1": -0.1, "Se2": -0.12, "Se3": -0.06}, "spin_polarisation_at_fermi_level_percent": 63, "list_of_orders": [{"order": "parallel spins", "energy_meV_per_magnetic_atom": 0}, {"order": "spins opposed in none of the V–V pairs at 3.27 Å, none at 6.15 Å and all at 6.60 Å", "energy_meV_per_magnetic_atom": 1.3}, {"order": "spins opposed in none of the V–V pairs at 3.27 Å, all at 6.15 Å and none at 6.60 Å", "energy_meV_per_magnetic_atom": 26}, {"order": "spins opposed in none of the V–V pairs at 3.27 Å, all at 6.15 Å and all at 6.60 Å", "energy_meV_per_magnetic_atom": 29}, {"order": "spins opposed in all of the V–V pairs at 3.27 Å, all at 6.15 Å and none at 6.60 Å", "energy_meV_per_magnetic_atom": 108}]}, "structure": {"cell": {"a": 16.113, "b": 3.425, "c": 7.45, "beta": 109.75}, "sites": [["Ti", "2a", 0, 0, 0], ["V", "4i", 0.3269, 0, 0.6583], ["Se", "4i", 0.167, 0, 0.0923], ["Se", "4i", 0.1664, 0, 0.5814], ["Se", "4i", 0.4959, 0, 0.7489]], "relaxed_in": "r²SCAN+rVV10", "starting_structure": "a calculated one from the Alexandria database"}, "ground_state": {"method": "r²SCAN+rVV10", "program": "dft", "energy_above_hull_meV_per_atom": 15}, "notes_on_the_results": {"notes": ["By their coarse meshes of k-points, the list's energies can be several meV off.", "The magnetic order is undecided, since the lowest states are too close to rank with confidence. One of them has opposed spins and no net moment, and the values are for another.", "This is the lowest state found from 19 collinear starts. The list's distances and energies, per V, are from rougher runs with fewer k-points, on the structure relaxed from parallel spins. With the two compared states relaxed and with the full k-points, the best other state lies 1.6 meV per V higher. The list leaves out further states, from +58 up."]}}